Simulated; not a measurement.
{"formula": "Hf2RhAl3", "space_group": "P6_3/mmc", "property": "magnetic ground state among collinear orders", "method": {"name": "r²SCAN", "program": "dft", "known_error": "On metals with no moment on V to Ni or in an f shell in our tests, it told rightly whether a magnet has a net moment or is an antiferromagnet in 4 of 7, gave moments to 7 of 18 that have no magnetic order, and made weak magnets' moments several times too large. Its competing phases and elements may have used any of our builds. Put on one zero, their energies agreed within 0.13 meV per atom in nine of ten, but about one magnetic run in fifty ended in another state."}, "notes": ["The moments are spins alone, and a site's is that within a sphere whose radius is about 0.4 of its atom's shortest bond.", "The values with spin–orbit coupling rest on a further run, with no atom moved and the spins started along c. All the others leave it out.", "The polarisation is averaged over about 0.1 eV.", "r²SCAN can give a metal moments that are too large, or that the real one lacks, and can choose the wrong order."], "caution": "Some of these results are doubtful; see the notes after them.", "values": {"magnetic_order": "ferromagnetic", "kind_of_order_is_decided_in_this_method": true, "net_moment_μB_per_formula_unit": 1.45, "magnetisation_T": 0.17, "site_moments_μB": {"Hf": 0.37, "Rh": 0.16}, "spin_polarisation_at_fermi_level_percent": 4, "with_spin_orbit": {"sizes_of_spin_moments_μB": {"Hf": 0.31}, "net_spin_moment_μB_per_formula_unit": 1.18}, "without_it_on_the_same_k_points": {"sizes_of_spin_moments_μB": {"Hf": 0.34}, "net_spin_moment_μB_per_formula_unit": 1.27}, "list_of_orders": [{"order": "parallel spins", "energy_meV_per_magnetic_atom": 0}, {"order": "no moments", "energy_meV_per_magnetic_atom": 26}]}, "structure": {"cell": {"a": 5.262, "c": 8.337}, "sites": [["Hf", "4f", "1/3", "2/3", 0.0622], ["Rh", "2a", 0, 0, 0], ["Al", "6h", 0.8321, 0.6642, 0.25]], "relaxed_in": "r²SCAN", "starting_structure": "a calculated one from the Alexandria database"}, "ground_state": {"method": "r²SCAN", "program": "dft", "energy_above_hull_meV_per_atom": 0}, "notes_on_the_results": {"notes": ["By their coarse meshes of k-points, the list's energies can be several meV off.", "Learned potentials relaxed some other structures of this formula and put them higher, and DFT didn't calculate them, so one may still be lower.", "This is the lowest state found from 11 collinear starts. The list's distances and energies, per Hf, are from rougher runs with fewer k-points, on the structure relaxed from parallel spins. With the two compared states relaxed and with the full k-points, the best other state lies 24 meV per Hf higher."]}}